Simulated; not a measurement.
{"formula": "CsBe2SbCl8", "space_group": "R-3", "property": "relaxed structure and formation energy", "method": {"name": "r²SCAN+rVV10", "program": "dft"}, "notes": ["The values with spin–orbit coupling rest on a further run, with no atom moved. All the others leave it out.", "The hull is built from a list of measured and predicted phases of these elements, in the same method. Most of those were relaxed by a learned potential and then loosely by DFT, which in a few left the potential's cell as it was.", "A label such as Cl1 counts that element's sites, in the structure's order.", "The formation energy is relative to bcc Cs, hcp Be, rhombohedral Sb and Cl₂ molecules.", "Our list of phases has no other structure of this formula, so none was compared.", "The gap of a halide in r²SCAN+rVV10 is typically 25 to 35% too narrow, by our tests.", "With spin–orbit coupling a gap in r²SCAN+rVV10 is usually too narrow, so it needn't be nearer the real one than the gap without."], "caution": "Some of these results are doubtful; see the notes after them.", "values": {"formation_energy_eV_per_atom": -1.603, "energy_above_hull_meV_per_atom": 47, "cohesive_energy_eV_per_atom": 3.42, "band_gap_eV": 3.63, "gap_is_direct": false, "least_direct_gap_eV": 3.7, "density_g_per_cm3": 3.06, "volume_Å3_per_atom": 25.19, "magnetic_order": "none", "formation_energy_with_spin_orbit_eV_per_atom": -1.6, "band_gap_with_spin_orbit_eV": 3.31, "least_direct_gap_with_spin_orbit_eV": 3.42, "dimensions_of_bonding": 3, "is_polar": false, "nearest_neighbours_Å": {"Be–Cl": 1.93, "Sb–Cl": 2.67, "Cs–Cl": 3.58}, "neighbours": {"Cs": "12 Cl (6 at 3.58 and 6 at 3.66 Å) [CsCl₁₂ cuboctahedron]", "Be": "4 Cl (1 at 1.93 and 3 at 2.07 Å) [BeCl₄ tetrahedron]", "Sb": "6 Cl at 2.67 Å [SbCl₆ octahedron]", "Cl1": "1 Be at 1.93 Å and 3 Cs at 3.58 Å", "Cl2": "1 Be at 2.07 Å, 1 Sb at 2.67 Å and 1 Cs at 3.66 Å"}, "lowest_mixture_of_other_formulas": [{"formula": "CsBe2Cl5", "space_group": "C2", "share_of_atoms": 0.667, "formation_energy_eV_per_atom": -1.927, "structure_is_by_analogy": true}, {"formula": "SbCl3", "space_group": "Pnma", "share_of_atoms": 0.333, "formation_energy_eV_per_atom": -1.099, "structure_is_from": "the Materials Project"}], "energy_above_that_mixture_meV_per_atom": 47}, "structure": {"cell": {"a": 6.169, "c": 27.518}, "sites": [["Cs", "3a", 0, 0, 0], ["Be", "6c", 0, 0, 0.2495], ["Sb", "3b", 0, 0, 0.5], ["Cl", "6c", 0, 0, 0.3198], ["Cl", "18f", 0.0113, 0.3202, 0.7766]], "relaxed_in": "r²SCAN+rVV10", "before_relaxation": {"source": "a calculated one from the Alexandria database", "space_group": "R-3", "cell": {"a": 6.246, "c": 30.992}, "sites": [["Cs", "3a", 0, 0, 0], ["Be", "6c", 0, 0, 0.2408], ["Sb", "3b", 0, 0, 0.5], ["Cl", "6c", 0, 0, 0.3039], ["Cl", "18f", 0.0033, 0.3142, 0.7815]]}}, "notes_on_the_results": {"notes": ["DFT reaches this structure both by itself and after a learned potential has taken the relaxation's first steps. No distortion of lower symmetry was looked for, except any that an order of spins or orbitals brings, so the crystal may be unstable against one.", "The crystal's relaxation moved far from the starting structure.", "Through its 4 Cl, Be shares corners with 3 Sb. Through its 6 Cl, Sb shares corners with 6 Be. That count leaves out Cs.", "No moments survive from a start with parallel spins.", "The band gap is indirect, from a point near k = (0.05, 0.24, 0.42) to the zone-boundary point k = (0.5, 0, 0.5). The least direct gap lies at a point near k = (0.05, 0.24, 0.41). Here k is in the reciprocal axes of the conventional cell."], "on_the_method": {"known_error": "On compounds with a large volume per atom in our tests, it missed measured formation enthalpies by 0.06 eV per atom and volumes by 1.7% on average. Its competing phases and elements may have used any of our builds. Put on one zero, their energies agreed within 0.13 meV per atom in nine of ten, but about one magnetic run in fifty ended in another state."}}, "run_times": {"relaxation_and_ground_state": ["The learned potential PET-MAD, first guess at the structure, which DFT may not use (12 atoms): 13 s on 4 vCPUs (AMD EPYC).", "r²SCAN+rVV10 single point, 3 runs (12 atoms): from 8 s (25 k-points) to 22 s (32 k-points, spin-polarised) on 4 vCPUs (Intel Xeon), summing to 49 s.", "r²SCAN+rVV10 single point (12 atoms, 196 k-points): 6 s on 16 vCPUs (Intel Xeon).", "r²SCAN+rVV10 relaxation (12 atoms, 32 k-points, 6 steps): 9 s on 16 vCPUs (Intel Xeon).", "r²SCAN+rVV10 relaxation, 2 runs (12 atoms, 25 k-points): 12 s (2 steps) and 22 s (7 steps) on 4 vCPUs (Intel Xeon).", "r²SCAN+rVV10 single point with band energies, 2 runs (12 atoms, 32 k-points): 8 s (bands at 52 k-points) and 10 s (bands at 38 k-points) on 16 vCPUs (Intel Xeon).", "r²SCAN+rVV10 single point with band energies (12 atoms, 32 k-points, bands at 30 k-points): 20 s on 4 vCPUs (Intel Xeon).", "r²SCAN+rVV10+SOC single point with band energies, 2 runs (12 atoms, 25 k-points): 8 s (with a search for the band edges over many further k-points) and 10 s (bands at 9 k-points) on 16 vCPUs (Intel Xeon).", "Together these used 21 vCPU-minutes."]}}